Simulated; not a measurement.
{"formula": "InAlAs2", "space_group": "I-42d", "property": "surface energy and band edges", "of": {"face": "(1 1 0)", "termination": "As, with InAl at 0.11 Å beneath it as cut"}, "method": {"name": "r²SCAN+rVV10 on a slab, with HSE06 for the band edges that are marked so", "program": "dft", "known_error": "In our tests on ten faces, ionisation energies were on average 0.4 eV off in HSE06 and 0.8 in r²SCAN, and up to 1.1 and 1.7 too low (MgO), and seven faces' affinities 0.3 and 0.4 eV off on average, and up to 0.9 and 1.2; the surface energy is untested."}, "notes": ["The cut breaks 4.1 Al–As (2.45 Å) and 4.1 In–As (2.63 Å) bonds per nm², for the two new faces together.", "The slab is bare and stoichiometric. A learned potential (PET-OMat) chose its cut and starting positions, from which r²SCAN+rVV10 relaxed it, with its middle held. A reconstruction may have been missed.", "The remaining notes are on the crystal's structure and ground state.", "The gap in r²SCAN+rVV10 is typically 20 to 30% too narrow, by our tests."], "values": {"surface_energy_J_per_m2": 0.83, "ionisation_energy_eV": 5.38, "electron_affinity_eV": 4.04, "ionisation_energy_hse06_eV": 5.53, "electron_affinity_hse06_eV": 3.89, "gap_at_face_eV": 1.34, "tensile_surface_stress_averaged_over_directions_N_per_m": 0.6, "outer_atoms_move_out_from_slab_middle_A": {"As": 0.23}}, "structure": {"cell": {"a": 5.871, "c": 11.689}, "sites": [["In", "4a", 0, 0, 0], ["Al", "4b", 0, 0, 0.5], ["As", "8d", 0.2761, 0.25, 0.125]], "relaxed_in": "r²SCAN+rVV10", "starting_structure": "a calculated one from the Alexandria database", "slab": {"atoms": 40, "thickness_A": 20.8, "surface_cell": {"a": 7.17, "b": 7.17, "gamma": 109.2}}}, "ground_state": {"method": "r²SCAN+rVV10", "program": "dft", "energy_above_hull_meV_per_atom": 0, "magnetic_order": "none"}, "notes_on_the_results": {"notes": ["The remaining notes are on the crystal's structure and ground state.", "An estimate puts this formula's other structure higher. It rests on a stored DFT result in the DFT code's r²SCAN, shifted by a fit to the scale of the DFT code's r²SCAN+rVV10. Only the shift depends on a structure that a learned potential relaxed."]}, "run_times": {"this_property": ["The learned potential PET-OMat, first guess at the structure, which DFT may not use (8 atoms): 9 s on 4 vCPUs (AMD EPYC).", "The learned potential PET-OMat, screening and relaxations of candidate slabs, 4 runs (at most 128 atoms): from 40 s (1 face) to 3.0 min (13 faces) on 16 vCPUs, summing to 5.3 min.", "r²SCAN+rVV10 relaxation in a fixed cell, 6 runs (cell with vacuum): from 29 s (24 atoms, 9 k-points, 5 steps) to 96 s (64 atoms, 4 k-points, 14 steps) on 16 vCPUs (AMD EPYC), summing to 5.5 min.", "r²SCAN+rVV10 single point, 5 runs: from 7 s (8 atoms, 54 k-points) to 34 s (24 atoms, 9 k-points, cell with vacuum) on 4 vCPUs (AMD EPYC), summing to 96 s.", "r²SCAN+rVV10 single point, 10 runs: from 17 s (40 atoms, 9 k-points, cell with vacuum) to 2.3 min (64 atoms, 49 k-points, cell with vacuum) on 16 vCPUs (AMD EPYC), summing to 7.8 min.", "r²SCAN+rVV10 single point with band energies, 3 runs (cell with vacuum): from 45 s (40 atoms, 9 k-points, bands at 20 k-points) to 2.6 min (64 atoms, 8 k-points, bands at 18 k-points) on 16 vCPUs (AMD EPYC), summing to 5.5 min.", "r²SCAN+rVV10 single point with band energies, 2 runs (8 atoms, bands at 1 k-point): 6 s (32 k-points) and 7 s (75 k-points) on 4 vCPUs (AMD EPYC).", "HSE06 single point with band energies (8 atoms, 75 k-points, bands at 3 k-points): 21 s on 16 vCPUs (AMD EPYC).", "HSE06 single point, 3 runs (cell with vacuum): from 3.8 min (24 atoms, 4 k-points) to 37 min (48 atoms, 3 k-points) on 16 vCPUs (AMD EPYC), summing to 73 min.", "Together these used 26 vCPU-hours.", "These runs were for 3 cuts of its faces together."]}}